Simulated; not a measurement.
{"formula": "FeNbO4", "space_group": "I-4m2", "property": "Bader charges", "method": {"name": "r²SCAN+U (U = 2.5 eV on Fe), with Bader's analysis of the density", "program": "our DFT code", "known_error": "In our tests on over 100 crystals, our DFT code's and VASP's mean charges of an element differed by 0.01 e in the median, and by about 0.3 e at most, in perchlorates, where our DFT code's match a calculation with all the electrons."}, "notes": ["A Bader charge is not an oxidation state: in a salt it's usually smaller, and in an alloy it also counts how the atoms share the space.", "Our own script averages the atoms' charges, and gives any maximum of the density on a bond between two like atoms of a non-metal or metalloid to those atoms.", "The remaining notes are on the crystal's structure and ground state.", "In our tests on oxides, the gap in r²SCAN with a U missed measured ones by 0.5 eV on average, and was about as often too wide as too narrow.", "r²SCAN+U can choose the wrong magnetic order, or give one to a crystal that really has none."], "caution": "The crystal's structure or ground state is in some doubt; see the notes after the results.", "values": {"mean_charges_e": {"Fe": 1.95, "Nb": 2.92, "O": -1.22}, "mean_basin_volumes_Å3": {"Fe": 7.9, "Nb": 9.0, "O": 14.3}}, "structure": {"cell": {"a": 3.867, "c": 9.918}, "sites": [["Fe", "2a", 0, 0, 0], ["Nb", "2c", 0, 0.5, 0.25], ["O", "4e", 0, 0, 0.2121], ["O", "4f", 0, 0.5, 0.0494]], "relaxed_in": "r²SCAN+U (U = 2.5 eV on Fe)", "starting_structure": "a calculated one from the Materials Project"}, "ground_state": {"method": "r²SCAN+U", "program": "our DFT code", "energy_above_hull_meV_per_atom": 43, "magnetic_order": "antiferromagnetic"}, "notes_on_the_results": {"notes": ["The remaining notes are on the crystal's structure and ground state.", "The crystal lies 43 meV per atom above another structure of this formula, a measured one (COD 2002235) in space group P2/c."]}, "run_times": {"this_property": ["Our DFT code, r²SCAN+U single point with Bader charges (12 atoms, 300 k-points, spin-polarised): 14 s on 16 vCPUs (AMD EPYC)."]}}